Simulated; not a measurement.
{"what": "The passage of one Fe atom through monolayer 1T-PtS₂ with one S vacancy in the upper face.", "series": ["Metals through monolayer 1T-PtS₂ with one S vacancy in the upper face (the metal changes)", "Fe through openings in monolayer 1T-PtS₂ (the opening changes)", "Fe through sheets with one chalcogen vacancy in the upper face (the sheet changes)"], "method": "Plane-wave PAW DFT in our DFT code, with a smooth cutoff about 570 eV, Gaussian smearing of 0.01 eV, a dipole correction and a search for lower electronic states at each minimum and top. Structures, and every value that names no other method, are from r²SCAN+rVV10 on Γ alone, at its own lattice constant. The values of HSE06+rVV10, rev-vdW-DF2, RPBE are single points at those structures, and not their own minima or saddles. HSE06's rVV10 has our DFT code's own fitted damping. RPBE has no dispersion. Each value under energies includes the change that r²SCAN+rVV10 gave on a Γ-centred 3×3 k-mesh. The periodic cell is neutral, with one guest, and the sheet free-standing, with no substrate, metal film or field. Energies are static, with no zero-point or thermal terms, and with collinear spin and no spin–orbit coupling.", "search": "The learned potential PET-MAD-S 1.6 proposed the structures: it dropped the atom on up to ten spots of each face (or of one, where they're alike) and put it at 16 random places in the sheet, all within 2.6 Å of the defect's middle, and relaxed 9 ways through, of which 2 had their minima relaxed in DFT. The minima and tops given here were then relaxed in r²SCAN+rVV10, with every atom free and the cell fixed, the tops by a climbing elastic band. The atom was also dropped into the widest channel in r²SCAN+rVV10 itself. The path is the lowest over all those hops, which may be joined through copies by symmetry. Hops that looked far lower than the highest weren't climbed. No path was tried on which the atom stays behind in place of one of the sheet's, so a lower route may exist.", "lab_check": "The barriers are unchecked, as we found no measured one for a metal's passage through a known opening. Against related measurements, mostly on supported sheets or bulk crystals, r²SCAN+rVV10 missed two of our marks. Taking a top under the free atom's energy plus 0.3 eV as passable, it gave 4 of 5 reported outcomes (3 of them inferred with DFT's help), but not the only one that was blocked, Au at bilayer silica. For K on graphene it gave a binding 46% (0.46 eV) stronger, and a height just over 7% lower, than those on graphite, against marks of 25% and 7%. It met our marks on 6 bond lengths in graphene's holes (1.2% off on average; 4 are EXAFS fits of N-doped carbon powders) and on adatoms' sites and magnetism (5 of 6 right, but not Co's site).", "known_errors": "The search can miss a lower path or minimum. A second one, with other random starts and twice the effort, moved 5 of 58 random cases' barriers by over 0.1 eV: one down by 0.4 eV (53%), and four up by 8 to 14%. Another learned potential led DFT to a barrier over 0.1 eV lower in 2 of 27 (by 4 to 5%), and to such a deeper minimum in 1 of 28 (by 7% of its binding). Cells about twice as large moved 10 barriers by 0.05 eV on average (1.5% of their mean, but 45% of the smallest), and their binding energies by up to 7%, though the cases that depend most on the k-mesh weren't among them. In 4 cases VASP, on the same structures, differed by up to 0.02 eV in the barrier (at most 8%) and up to 0.13 eV in the binding energy (29% of that one).", "definitions": "A minimum counts if the guest has pulled none of the sheet's atoms from its place and lies within 3.4 Å of the defect's axis, or else only where no other was found. A landing is the lowest such one that an atom dropped from that side relaxed into, which can lie within the sheet, or at which the proposed paths stopped at over 1.8 Å from the middle on that side, if the way from there has the same top. A barrier is the path's top over that landing, so it leaves out the energy to get away again afterwards. The binding energy is the free atom's and the empty sheet's, less that of the deepest minimum that counts, which needn't lie on the path. A height is over the sheet's middle plane, as that lies about the atom. The solid metal is bcc Fe.", "empty_sheet": {"cell": "Pt16S31", "unstrained_lattice_constant_A": 3.524, "faces_are_alike": false, "widest_straight_channel_radius_to_the_nuclei_A": 1.98, "cell_moment_muB": {"r²SCAN+rVV10": 0.0, "HSE06+rVV10": 0.0, "rev-vdW-DF2": 0.0, "RPBE": 0.0}, "highest_filled_and_lowest_empty_level_from_the_upper_vacuum_eV": {"r²SCAN+rVV10": [-6.29, -5.02], "HSE06+rVV10": [-6.51, -4.86]}, "about": "This is the lowest form that was found from starts near the plain cut. One whose atoms have hopped to other sites could be lower.", "largest_move_as_the_opening_relaxed_A": 0.09}, "free_atom_moment_muB": {"r²SCAN+rVV10": 4.0, "HSE06+rVV10": 4.0, "rev-vdW-DF2": 4.0, "RPBE": 4.0}, "outcome": "In r²SCAN+rVV10 the cell's moment is 2 μB at the upper landing and 4 at the top, so the barrier assumes that the spin changes freely on the way.", "energies": {"barrier_from_above_eV": {"r²SCAN+rVV10": 1.79, "HSE06+rVV10": 2.07, "rev-vdW-DF2": 1.77, "RPBE": 1.82}, "barrier_from_below_eV": {"r²SCAN+rVV10": 1.16, "HSE06+rVV10": 1.68, "rev-vdW-DF2": 1.07, "RPBE": 1.31}, "binding_energy_eV": {"r²SCAN+rVV10": 4.24, "HSE06+rVV10": 3.73, "rev-vdW-DF2": 4.03, "RPBE": 3.22}, "top_over_the_free_atom_eV": {"r²SCAN+rVV10": -2.45, "HSE06+rVV10": -1.67, "rev-vdW-DF2": -2.26, "RPBE": -1.4}, "deepest_minimum_over_the_solid_metal_eV": {"r²SCAN+rVV10": 0.65}, "top_over_the_solid_metal_eV": {"r²SCAN+rVV10": 2.43}, "deepest_minimum_over_an_adatom_on_the_perfect_sheet_eV": {"r²SCAN+rVV10": -1.84, "HSE06+rVV10": -2.15, "rev-vdW-DF2": -1.73, "RPBE": -1.57}, "top_over_an_adatom_on_the_perfect_sheet_eV": {"r²SCAN+rVV10": -0.06, "HSE06+rVV10": -0.08, "rev-vdW-DF2": 0.04, "RPBE": 0.26}}, "agreement": {"barrier_from_above": "The 4 functionals span 0.30 eV (17% of r²SCAN+rVV10's value), and agree on the sign.", "binding_energy": "The 4 functionals span 1.02 eV (24% of r²SCAN+rVV10's value), and agree on the sign.", "top_over_the_free_atom": "The 4 functionals span 1.05 eV (43% of r²SCAN+rVV10's value), and agree on the sign."}, "rates": {"about": "log₁₀ of the passages a second of an atom at the upper landing, by Arrhenius's law with an assumed, and not calculated, attempt frequency of 10¹³ per second. It leaves out getting away on the far side, and the atom's leaving by easier ways.", "at_100_C": {"r²SCAN+rVV10": -11.2, "HSE06+rVV10": -15.0, "rev-vdW-DF2": -10.9, "RPBE": -11.6, "spread_in_decades": 4.1}, "at_400_C": {"r²SCAN+rVV10": -0.4, "HSE06+rVV10": -2.5, "rev-vdW-DF2": -0.3, "RPBE": -0.6, "spread_in_decades": 2.2}}, "landing_from_above": {"height_A": 1.25, "nearest_neighbours_A": {"Pt": [2.41, 2.41, 2.41]}, "guest_hirshfeld_moment_muB": 2.79, "guest_bader_charge_e": 0.74, "largest_move_of_a_sheet_atom_A": 0.12, "cell_moment_muB": {"r²SCAN+rVV10": 2.0, "HSE06+rVV10": 2.0, "rev-vdW-DF2": 2.0, "RPBE": 2.0}, "highest_filled_and_lowest_empty_level_from_the_upper_vacuum_eV": {"r²SCAN+rVV10": [-5.41, -4.79], "HSE06+rVV10": [-6.62, -4.7]}}, "landing_from_below": {"height_A": -2.14, "nearest_neighbours_A": {"S": [2.22, 2.37, 2.37], "Pt": [2.44]}, "guest_hirshfeld_moment_muB": 3.41, "guest_bader_charge_e": 1.01, "sheet_bonds_opened": ["Pt–S from 2.40 to 3.36 Å"], "largest_move_of_a_sheet_atom_A": 0.68, "cell_moment_muB": {"r²SCAN+rVV10": 4.0, "HSE06+rVV10": 4.0, "rev-vdW-DF2": 4.0, "RPBE": 4.0}, "highest_filled_and_lowest_empty_level_from_the_upper_vacuum_eV": {"r²SCAN+rVV10": [-5.8, -5.07], "HSE06+rVV10": [-6.19, -4.77]}}, "top_of_the_path": {"height_A": 0.38, "nearest_neighbours_A": {"Pt": [2.31, 2.34, 2.38], "S": [2.4]}, "guest_hirshfeld_moment_muB": 3.38, "guest_bader_charge_e": 0.96, "sheet_bonds_opened": ["Pt–S from 2.34 to 3.03 Å"], "largest_move_of_a_sheet_atom_A": 0.65, "cell_moment_muB": {"r²SCAN+rVV10": 4.0, "HSE06+rVV10": 4.0, "rev-vdW-DF2": 4.0, "RPBE": 4.0}, "highest_filled_and_lowest_empty_level_from_the_upper_vacuum_eV": {"r²SCAN+rVV10": [-5.68, -5.21], "HSE06+rVV10": [-5.97, -5.13]}, "energy_of_bending_the_sheet_alone_eV": 2.59}, "lower_minimum_with_an_atom_of_the_sheet_out_of_its_place": {"under_the_deepest_that_counts_eV": 0.09, "height_A": -0.25, "from_the_axis_A": 2.16, "nearest_neighbours_A": {"S": [2.31, 2.31, 2.31, 2.34, 2.34], "Pt": [2.36]}, "sheet_bonds_opened": ["Pt–S from 2.34 to 3.23 Å", "Pt–S from 2.39 to 3.18 Å", "Pt–S from 2.40 to 4.66 Å", "Pt–S from 2.34 to 3.23 Å", "Pt–S from 2.39 to 3.18 Å"], "sheet_bonds_made": ["Pt–Pt from 3.43 to 2.56 Å", "Pt–Pt from 3.43 to 2.56 Å"]}, "path": {"about": "From above to below, in r²SCAN+rVV10, without the finer mesh. Energies count from the landing from above, and the images' include the smearing's entropy.", "steps": [{"minimum_eV": 0.0, "height_A": 1.25, "nearest_neighbours_A": {"Pt": [2.41, 2.41, 2.41]}}, {"hop": "climbed", "top_eV": 1.78, "images_height_A": [1.25, 0.38, -0.01, -0.14, -0.13, -0.5, -0.67], "images_eV": [0.0, 1.78, 1.58, 1.02, 0.88, 0.94, 0.66], "images_cell_moment_muB": [2.0, 4.0, 4.0, 4.0, 4.0, 4.0, 4.0], "its_dips_relaxed": [{"minimum_eV": 0.85, "height_A": 0.04, "nearest_neighbours_A": {"S": [2.33, 2.33], "Pt": [2.44, 2.54, 2.54]}}]}, {"minimum_eV": 0.66, "height_A": -0.67, "nearest_neighbours_A": {"S": [2.25, 2.25, 2.28], "Pt": [2.35]}}, {"hop": "climbed", "top_eV": 0.83, "images_height_A": [-0.67, -0.74, -1.74, -1.56, -1.5], "images_eV": [0.66, 0.82, 0.74, 0.6, 0.47], "images_cell_moment_muB": [4.0, 5.3, 6.0, 6.0, 6.0]}, {"minimum_eV": 0.47, "height_A": -1.5, "nearest_neighbours_A": {"S": [2.27, 2.28, 2.28], "Pt": [2.36]}}, {"hop": "climbed", "top_eV": 0.86, "images_height_A": [-1.5, -1.62, -1.71, -2.01, -2.14], "images_eV": [0.47, 0.61, 0.86, 0.82, 0.63], "images_cell_moment_muB": [6.0, 6.0, 4.0, 4.0, 4.0]}, {"minimum_eV": 0.63, "height_A": -2.14, "nearest_neighbours_A": {"S": [2.22, 2.37, 2.37], "Pt": [2.44]}}], "crosses_this_far_from_the_axis_A": 0.5, "higher_paths_tops_eV": [1.91]}, "structures": {"about": "Cartesian positions in Å, from r²SCAN+rVV10, of the guest and of 24 of the sheet's atoms about its way.", "cell": [[14.094, 0.0, 0.0], [-7.047, 12.206, 0.0], [0.0, 0.0, 16.0]], "empty": ["Pt -1.71 0.99 -0.07", "S -1.75 -1.01 -1.29", "Pt -3.51 4.05 0.02", "S -1.72 3.00 1.23", "S -3.53 2.04 -1.23", "Pt 0.00 -1.98 -0.07", "S 1.73 -2.99 1.23", "S 0.00 -4.08 -1.23", "Pt 1.71 0.99 -0.07", "S 3.46 -0.01 1.23", "S 1.75 -1.01 -1.29", "Pt 0.00 4.06 -0.02", "S 1.72 3.00 1.23", "S 0.00 2.02 -1.29", "S -1.77 5.08 -1.25", "Pt 3.51 -2.03 -0.02", "Pt 3.51 4.05 0.02", "S 3.53 2.04 -1.23", "S 1.77 5.08 -1.25", "Pt -5.26 1.01 0.02", "S -3.46 -0.01 1.23", "S -5.28 -1.01 -1.25", "Pt -3.51 -2.03 -0.02", "S -1.73 -2.99 1.23"], "landing_from_above": ["Fe 0.00 0.00 1.24", "Pt -1.77 1.02 -0.03", "S -1.75 -1.01 -1.24", "Pt -3.53 4.07 0.01", "S -1.75 3.03 1.24", "S -3.62 2.09 -1.30", "Pt 0.00 -2.05 -0.03", "S 1.75 -3.03 1.24", "S 0.00 -4.18 -1.30", "Pt 1.77 1.02 -0.03", "S 3.50 0.00 1.24", "S 1.75 -1.01 -1.24", "Pt 0.00 4.07 0.00", "S 1.75 3.03 1.24", "S 0.00 2.02 -1.24", "S -1.76 5.08 -1.24", "Pt 3.52 -2.03 0.00", "Pt 3.53 4.07 0.01", "S 3.62 2.09 -1.30", "S 1.76 5.08 -1.24", "Pt -5.29 1.02 0.01", "S -3.50 0.00 1.24", "S -5.28 -1.01 -1.24", "Pt -3.52 -2.03 0.00", "S -1.75 -3.03 1.24"], "landing_from_below": ["Fe -2.08 1.20 -2.07", "Pt -1.63 0.94 0.32", "S -1.69 -0.95 -1.17", "Pt -3.55 4.07 -0.09", "S -1.80 3.05 1.25", "S -3.97 2.29 -1.68", "Pt 0.07 -2.01 -0.02", "S 1.77 -3.02 1.26", "S 0.01 -4.14 -1.25", "Pt 1.78 0.94 -0.02", "S 3.50 -0.02 1.27", "S 1.80 -1.04 -1.23", "Pt -0.02 4.05 0.00", "S 1.73 2.99 1.26", "S -0.02 1.94 -1.17", "S -1.75 5.08 -1.28", "Pt 3.55 -2.05 0.02", "Pt 3.50 4.05 0.04", "S 3.58 2.05 -1.23", "S 1.76 5.07 -1.23", "Pt -5.30 1.04 -0.09", "S -3.54 0.04 1.25", "S -5.27 -1.02 -1.28", "Pt -3.51 -2.01 0.00", "S -1.72 -2.99 1.25"], "top_of_the_path": ["Fe -0.15 0.30 0.38", "Pt -2.32 1.07 0.16", "S -1.90 -0.96 -1.18", "Pt -3.57 4.14 -0.04", "S -1.88 3.08 1.27", "S -3.69 2.21 -1.43", "Pt -0.01 -2.03 -0.09", "S 1.73 -3.00 1.18", "S -0.02 -4.19 -1.34", "Pt 2.01 1.06 -0.10", "S 3.62 0.00 1.22", "S 1.82 -1.00 -1.29", "Pt -0.01 4.00 0.00", "S 1.82 3.02 1.23", "S 0.18 1.99 -1.28", "S -1.75 5.07 -1.25", "Pt 3.55 -2.04 -0.02", "Pt 3.57 4.08 -0.02", "S 3.78 2.14 -1.38", "S 1.76 5.05 -1.23", "Pt -5.25 1.01 0.05", "S -3.69 -0.15 1.50", "S -5.27 -1.04 -1.17", "Pt -3.57 -2.08 0.12", "S -1.70 -3.05 1.25"]}, "run_times": ["relaxation with r²SCAN+rVV10 in our DFT code (3 atoms): 8 s on 8 vCPUs (AMD EPYC).", "starting structures, relaxed by the learned potential PET-MAD-S 1.6 (47 atoms): 30 s on 4 vCPUs (AMD EPYC).", "r²SCAN+rVV10 relaxations in our DFT code, with searches for lower electronic states, 29 runs (47 to 48 atoms): 68 to 1,338 s each on 16 vCPUs (AMD EPYC, Intel Xeon).", "a search for resting places and paths, by the learned potential PET-MAD-S 1.6 (48 atoms): 421 s on 8 vCPUs (AMD EPYC).", "r²SCAN+rVV10 climbing elastic band in our DFT code, with a search for lower electronic states at its top, 5 runs (48 atoms): 1,168 to 2,079 s each on 16 vCPUs (AMD EPYC, Intel Xeon).", "single points in our DFT code, with searches for lower electronic states, by r²SCAN+rVV10, rev-vdW-DF2, RPBE, 5 runs (1 to 48 atoms): 293 to 701 s each on 16 vCPUs (AMD EPYC, Intel Xeon).", "HSE06+rVV10 single point in our DFT code, started from r²SCAN+rVV10's, with searches for lower electronic states, 3 runs (48 atoms): 42 to 85 s each on one H100.", "single points in our DFT code, with searches for lower electronic states, by r²SCAN+rVV10 (47 atoms): 153 s on 16 vCPUs (Intel Xeon).", "HSE06+rVV10 single point in our DFT code, started from r²SCAN+rVV10's, with searches for lower electronic states, 2 runs (1 to 47 atoms): 14 to 29 s each on one H200.", "r²SCAN+rVV10 relaxation of the solid metal in our DFT code (1 atoms): 21 s on 8 vCPUs (AMD EPYC)."]}